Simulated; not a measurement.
{"formula": "LaMoN3", "space_group": "Ama2", "property": "electric field gradients and quadrupole couplings", "method": {"name": "r²SCAN", "program": "dft", "known_error": "In our tests on 74 crystals, 83 quadrupole couplings of various elements lay typically 10% from the measured ones, and within 25% four times in five, though small ones can be far off."}, "notes": ["The gradients are for atoms at rest. Vzz is the tensor's principal value of largest size. A coupling is the size of eQVzz/h, for the isotope's tabulated quadrupole moment Q (Stone, IAEA, INDC(NDS)-0833, 2021). A site's number counts its element's sites in the structure's order.", "The remaining notes are on the crystal's structure and ground state.", "The gap in r²SCAN is typically 20 to 30% too narrow, by our tests."], "structure": {"cell": {"a": 3.956, "b": 14.318, "c": 5.746}, "sites": [["La", "4b", 0.25, 0.1731, 0], ["Mo", "4b", 0.25, 0.4128, 0.0511], ["N", "4b", 0.25, 0.0564, 0.6167], ["N", "4b", 0.25, 0.3134, 0.251], ["N", "4b", 0.25, 0.3618, 0.7684]], "relaxed_in": "r²SCAN", "starting_structure": "a calculated one from the Materials Project"}, "values": {"sites": {"La": {"Vzz_1e21_V_per_m2": 21.8, "asymmetry": 0.35, "isotope": "139La", "quadrupole_coupling_size_MHz": 109, "highest_NQR_line_MHz": 23.0}, "Mo": {"Vzz_1e21_V_per_m2": -8.12, "asymmetry": 0.54, "isotope": "95Mo", "quadrupole_coupling_size_MHz": 4.32, "highest_NQR_line_MHz": 1.23}, "N1": {"Vzz_1e21_V_per_m2": -2.12, "asymmetry": 0.02, "Vzz_axis": "at 74° to its shortest bond (to Mo)", "isotope": "14N", "quadrupole_coupling_size_MHz": 1.05, "highest_NQR_line_MHz": 0.79}, "N2": {"Vzz_1e21_V_per_m2": 2.34, "asymmetry": 0.58, "Vzz_axis": "along a", "isotope": "14N", "quadrupole_coupling_size_MHz": 1.16, "highest_NQR_line_MHz": 1.03}, "N3": {"Vzz_1e21_V_per_m2": -2.62, "asymmetry": 0.38, "Vzz_axis": "towards a neighbouring Mo", "isotope": "14N", "quadrupole_coupling_size_MHz": 1.3, "highest_NQR_line_MHz": 1.1}}}, "ground_state": {"method": "r²SCAN", "program": "dft", "energy_above_hull_meV_per_atom": 18, "magnetic_order": "none"}, "notes_on_the_results": {"notes": ["By Löwdin's projections, N1's p orbital along the axis of Vzz holds 1.48 electrons, and the two across it 1.37 each on average; N2's p orbital along the axis of Vzz holds 1.28 electrons, and the two across it 1.38 each on average; N3's p orbital along the axis of Vzz holds 1.35 electrons, and the two across it 1.34 each on average. These counts move charge from anions to cations, so they compare only between sites with like neighbours, and to about 0.03 electron. In our tests an imbalance of under 0.2 electron followed the gradient poorly.", "The remaining notes are on the crystal's structure and ground state.", "The crystal lies 18 meV per atom above another structure of this formula, one from the Materials Project in space group C2/c."]}, "run_times": {"this_property": ["r²SCAN single point with electric field gradients (10 atoms, 240 k-points): 19 s on 4 vCPUs (Intel Xeon).", "r²SCAN single point (10 atoms, 240 k-points): 27 s on 4 vCPUs (Intel Xeon).", "Together these used 3.1 vCPU-minutes."]}}